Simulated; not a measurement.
{"formula": "Y11Rh4Ga9", "space_group": "Cmmm", "property": "electric field gradients and quadrupole couplings", "method": {"name": "r²SCAN", "program": "dft", "known_error": "In our tests on 74 crystals, 83 quadrupole couplings of various elements lay typically 10% from the measured ones, and within 25% four times in five, though small ones can be far off."}, "notes": ["The gradients are for atoms at rest. Vzz is the tensor's principal value of largest size. A coupling is the size of eQVzz/h, for the isotope's tabulated quadrupole moment Q (Stone, IAEA, INDC(NDS)-0833, 2021). A site's number counts its element's sites in the structure's order."], "caution": "Some of these results are doubtful; see the notes after them.", "values": {"sites": {"Y1": {"Vzz_1e21_V_per_m2": 6.22, "asymmetry": 0.45}, "Y2": {"Vzz_1e21_V_per_m2": 6.34, "asymmetry": 0.51}, "Y3": {"Vzz_1e21_V_per_m2": 4.03, "asymmetry": 0.09}, "Y4": {"Vzz_1e21_V_per_m2": 6.55, "asymmetry": 0.37}, "Y5": {"Vzz_1e21_V_per_m2": 5.29, "asymmetry": 0.75}, "Rh": {"Vzz_1e21_V_per_m2": 17.2, "asymmetry": 0.46}, "Ga1": {"Vzz_1e21_V_per_m2": 5.23, "asymmetry": 0.14, "Vzz_axis": "along c", "isotope": "69Ga", "quadrupole_coupling_size_MHz": 21.6, "highest_NQR_line_MHz": 10.8}, "Ga2": {"Vzz_1e21_V_per_m2": -5.06, "asymmetry": 0.77, "Vzz_axis": "towards a neighbouring Rh", "isotope": "69Ga", "quadrupole_coupling_size_MHz": 20.9, "highest_NQR_line_MHz": 11.4}, "Ga3": {"Vzz_1e21_V_per_m2": -5.38, "asymmetry": 0.43, "Vzz_axis": "towards a neighbouring Rh", "isotope": "69Ga", "quadrupole_coupling_size_MHz": 22.3, "highest_NQR_line_MHz": 11.5}}}, "structure": {"cell": {"a": 13.87, "b": 20.753, "c": 3.623}, "sites": [["Y", "2a", 0, 0, 0], ["Y", "4g", 0.3071, 0, 0], ["Y", "4i", 0, 0.1682, 0], ["Y", "4i", 0, 0.3735, 0], ["Y", "8p", 0.2403, 0.1711, 0], ["Rh", "8q", 0.1568, 0.3979, 0.5], ["Ga", "2c", 0.5, 0, 0.5], ["Ga", "8q", 0.1014, 0.268, 0.5], ["Ga", "8q", 0.1476, 0.0691, 0.5]], "relaxed_in": "r²SCAN", "starting_structure": "a guess, made by putting other elements into a known structure and scaling its cell"}, "ground_state": {"method": "r²SCAN", "program": "dft", "energy_above_hull_meV_per_atom": 69, "magnetic_order": "none"}, "notes_on_the_results": {"notes": ["By Löwdin's projections, Ga1's p orbital along the axis of Vzz holds 0.71 electrons, and the two across it 0.87 each on average; Ga2's p orbital along the axis of Vzz holds 0.88 electrons, and the two across it 0.76 each on average; Ga3's p orbital along the axis of Vzz holds 0.86 electrons, and the two across it 0.76 each on average. These counts move charge from anions to cations, so they compare only between sites with like neighbours, and to about 0.03 electron. In our tests an imbalance of under 0.2 electron followed the gradient poorly.", "At Y1, Y2, Y3, Y4, Y5 and Rh, a coarser mesh of k-points may change the gradient by up to a quarter, or by 0.04 × 10²¹ V/m² where it is small."]}, "run_times": {"this_property": ["r²SCAN single point with electric field gradients, 2 runs (24 atoms): 11 s (168 k-points) and 67 s (360 k-points) on 16 vCPUs.", "r²SCAN single point (24 atoms, 168 k-points): 31 s on 16 vCPUs (Intel Xeon).", "Together these used 29 vCPU-minutes."]}}